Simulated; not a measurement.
{"material": "amorphous Hf₀.₆Si₀.₄O₁.₄₅N₀.₃₆ on InAlAs₂", "family": "amorphous insulators on silicon, germanium and other cubic channels", "design": {"channel": "InAlAs2", "host": "Hf", "guest": "Si", "share": 0.4, "nitrogen": 0.2}, "what": "one cell of amorphous Hf₀.₆Si₀.₄O₁.₄₅N₀.₃₆", "formula": "Hf23N14O55Si15", "method": "Quenched from the melt with the learned potential PET-MAD, which also gave the vibrations, and relaxed with its cell in r²SCAN (our DFT code). The gap with vibrations is from one snapshot, so its difference from the gap at rest is noisy. A gap is at Γ. It passes over one filled level for every 20 anions, and up to as many empty ones that are spread over fewer than ten atoms. The optical permittivity is from r²SCAN in VASP.", "check_against_measurements": {"summary": "This method failed its check, against internal photoemission from one group on 12 channels and photoemission from seven groups on silicon. Between channels, a change in the insulator's conduction edge over the channel's valence edge was 0.68 eV off (root mean square), where 0.5 was allowed and predicting no change gives 0.70. A change of insulator was 0.69 eV off for electrons, against 0.64, and 0.87 for holes, against 0.92. Without silica, both were about twice as far off as predicting no change. Against internal photoemission, the conduction edges of insulators other than silica lay 0.5 eV too low on silicon, on average, and 0.5 eV too high on germanium. Barriers for holes were 0.7 eV too high on average, and Al₂O₃'s and HfO₂'s on silicon 0.9 to 2.3 eV too high. Nine of the alloy channels weren't compared, SiGe among them. The channel's gap, which the barrier for electrons subtracts, is unchecked, as are the density, the permittivity and the bonds.", "properties": {}}, "caveats": ["By our own rule, a cell is partly crystallised if its cations' strongest Bragg peak is over half a perfect crystal's. Glassy ones have 0.15 to 0.4 of it, and some lie between.", "The hybrid's gaps of these glasses can miss those of real films by about 2 eV either way. Silica's is 9.9 eV against a measured 8.9 (Afanas'ev and Stesmans, 2000)."], "quench_ps": 14.1, "partly_crystallised": false, "density_g_cm3": 6.428, "optical_permittivity_zz": 3.578, "gap_ev": {"r2scan": 4.059, "hse06": 5.012, "dielectric_dependent_pbe0": 6.022, "dielectric_dependent_pbe0_with_vibrations": 5.594}, "cations": {"Hf": {"anions_around": 5.783, "median_bond_angstrom": 2.109}, "Si": {"anions_around": 4.067, "median_bond_angstrom": 1.643}}, "largest_force_left_ev_angstrom": 0.039, "structure_from_learned_potential": {"lattice_angstrom": [[11.33, 0.0, 0.0], [0.0, 11.33, 0.0], [0.0, 0.0, 11.33]], "sites_fractional": [["O", 0.5451, 0.2077, 0.501], ["Si", 0.5455, 0.1893, 0.3593], ["O", 0.9117, 0.5784, 0.2193], ["O", 0.0456, 0.6667, 0.6753], ["Hf", 0.4089, 0.9285, 0.4512], ["Hf", 0.9875, 0.3619, 0.7891], ["Hf", 0.4897, 0.4832, 0.3299], ["Hf", 0.2825, 0.0886, 0.2456], ["Hf", 0.1603, 0.6255, 0.2425], ["Hf", 0.9698, 0.8906, 0.7493], ["N", 0.8226, 0.7338, 0.4321], ["O", 0.3554, 0.4877, 0.7584], ["O", 0.7323, 0.4653, 0.1637], ["O", 0.8441, 0.3192, 0.9081], ["O", 0.8147, 0.5629, 0.9858], ["O", 0.6491, 0.76, 0.8142], ["O", 0.4671, 0.7137, 0.034], ["Hf", 0.8775, 0.6452, 0.5756], ["O", 0.841, 0.8162, 0.6445], ["O", 0.487, 0.8457, 0.2329], ["O", 0.5047, 0.2462, 0.7216], ["O", 0.7046, 0.6012, 0.623], ["O", 0.8963, 0.1141, 0.1478], ["Hf", 0.4222, 0.0762, 0.7401], ["O", 0.2432, 0.9771, 0.3832], ["N", 0.4544, 0.0744, 0.3186], ["O", 0.9317, 0.5005, 0.484], ["O", 0.1919, 0.3506, 0.1137], ["O", 0.9272, 0.7407, 0.8565], ["N", 0.9245, 0.272, 0.6444], ["O", 0.0559, 0.2152, 0.88], ["O", 0.5304, 0.7562, 0.6102], ["Si", 0.3195, 0.4219, 0.0911], ["Si", 0.6075, 0.2505, 0.6227], ["Si", 0.626, 0.1137, 0.9999], ["O", 0.5217, 0.6154, 0.2302], ["O", 0.5933, 0.9274, 0.4507], ["N", 0.8804, 0.0448, 0.5091], ["O", 0.7552, 0.7198, 0.1585], ["Si", 0.6264, 0.5088, 0.546], ["O", 0.3212, 0.1644, 0.6234], ["Hf", 0.7321, 0.6097, 0.825], ["O", 0.1118, 0.4507, 0.3256], ["O", 0.678, 0.4838, 0.4109], ["N", 0.1468, 0.3934, 0.652], ["O", 0.6063, 0.017, 0.0987], ["O", 0.6529, 0.2437, 0.0532], ["Si", 0.5454, 0.8211, 0.7392], ["Hf", 0.4422, 0.6098, 0.8975], ["N", 0.901, 0.2925, 0.3667], ["Si", 0.002, 0.0091, 0.143], ["Hf", 0.1719, 0.0721, 0.9381], ["Hf", 0.0816, 0.0092, 0.4736], ["N", 0.3265, 0.4611, 0.2416], ["O", 0.0617, 0.7318, 0.3278], ["Hf", 0.2554, 0.8469, 0.7463], ["Si", 0.8592, 0.1336, 0.6369], ["O", 0.4246, 0.7727, 0.8034], ["Hf", 0.7643, 0.8914, 0.4941], ["O", 0.3268, 0.1184, 0.0685], ["O", 0.4217, 0.3303, 0.0455], ["Si", 0.4252, 0.6802, 0.5449], ["Si", 0.7991, 0.5913, 0.1251], ["O", 0.1038, 0.1712, 0.5027], ["N", 0.3073, 0.5304, 0.9949], ["O", 0.317, 0.9839, 0.8479], ["Si", 0.3893, 0.2083, 0.9764], ["Hf", 0.311, 0.3101, 0.7118], ["O", 0.3894, 0.7582, 0.4312], ["O", 0.6759, 0.1371, 0.3198], ["Hf", 0.2019, 0.5577, 0.7054], ["O", 0.9636, 0.8738, 0.1486], ["N", 0.2965, 0.2162, 0.8612], ["O", 0.2316, 0.2384, 0.3118], ["Hf", 0.8584, 0.1243, 0.3269], ["Hf", 0.6096, 0.9647, 0.2604], ["Si", 0.4431, 0.7227, 0.1742], ["Hf", 0.8934, 0.7709, 0.2677], ["Hf", 0.0273, 0.3274, 0.5117], ["Hf", 0.8413, 0.4535, 0.3401], ["O", 0.7841, 0.9308, 0.3094], ["O", 0.3041, 0.7128, 0.2076], ["N", 0.483, 0.5451, 0.5081], ["O", 0.2996, 0.6844, 0.621], ["Hf", 0.7057, 0.3962, 0.9948], ["O", 0.1472, 0.0362, 0.1276], ["N", 0.5999, 0.5082, 0.8937], ["Si", 0.1788, 0.5977, 0.96], ["N", 0.9031, 0.0539, 0.757], ["N", 0.8803, 0.5257, 0.7512], ["O", 0.5595, 0.961, 0.7277], ["O", 0.3544, 0.9376, 0.6194], ["Hf", 0.8889, 0.1344, 0.9209], ["O", 0.7159, 0.1623, 0.6463], ["O", 0.7268, 0.0737, 0.9131], ["O", 0.5241, 0.3151, 0.2993], ["O", 0.6462, 0.3866, 0.6155], ["Si", 0.2066, 0.3676, 0.2596], ["O", 0.9992, 0.0189, 0.9877], ["O", 0.1077, 0.636, 0.0765], ["Si", 0.9822, 0.6198, 0.8047], ["O", 0.5033, 0.1353, 0.9241], ["O", 0.1017, 0.9027, 0.6211], ["O", 0.0148, 0.0262, 0.3068], ["O", 0.2284, 0.6916, 0.8556], ["O", 0.1218, 0.9151, 0.8456], ["N", 0.086, 0.5249, 0.8632]]}, "structure_after_r2scan": {"lattice_angstrom": [[11.412, 0.347, -0.179], [0.347, 11.25, -0.171], [-0.179, -0.171, 11.288]], "sites_fractional": [["O", 0.54, 0.2266, 0.4986], ["Si", 0.5424, 0.1925, 0.3583], ["O", 0.9068, 0.5836, 0.2155], ["O", 0.0375, 0.6678, 0.6755], ["Hf", 0.4127, 0.9239, 0.4478], ["Hf", 0.9902, 0.3625, 0.7972], ["Hf", 0.4899, 0.4831, 0.3271], ["Hf", 0.2803, 0.0939, 0.2472], ["Hf", 0.1653, 0.6381, 0.2409], ["Hf", 0.9751, 0.8888, 0.7505], ["N", 0.8267, 0.737, 0.4313], ["O", 0.3537, 0.4853, 0.7542], ["O", 0.7289, 0.4736, 0.1672], ["O", 0.8414, 0.3234, 0.9075], ["O", 0.7999, 0.5648, 0.9864], ["O", 0.653, 0.7476, 0.8157], ["O", 0.4645, 0.7168, 0.0349], ["Hf", 0.8717, 0.6469, 0.5777], ["O", 0.8378, 0.8228, 0.6475], ["O", 0.4817, 0.8483, 0.2415], ["O", 0.5116, 0.2382, 0.727], ["O", 0.7043, 0.5965, 0.6182], ["O", 0.8944, 0.1145, 0.1431], ["Hf", 0.4229, 0.0717, 0.7419], ["O", 0.2486, 0.9796, 0.3774], ["N", 0.4545, 0.0786, 0.3173], ["O", 0.9322, 0.4974, 0.4886], ["O", 0.1912, 0.3602, 0.1107], ["O", 0.9445, 0.7527, 0.8653], ["N", 0.928, 0.272, 0.6485], ["O", 0.0547, 0.2146, 0.8905], ["O", 0.5255, 0.7504, 0.6097], ["Si", 0.3179, 0.4239, 0.0938], ["Si", 0.606, 0.2505, 0.6258], ["Si", 0.6307, 0.1083, 0.0012], ["O", 0.5194, 0.6132, 0.2298], ["O", 0.5956, 0.9265, 0.4525], ["N", 0.8905, 0.0453, 0.5061], ["O", 0.7433, 0.7308, 0.1618], ["Si", 0.6276, 0.5001, 0.545], ["O", 0.3338, 0.1642, 0.6157], ["Hf", 0.7203, 0.5872, 0.8172], ["O", 0.1083, 0.4722, 0.3173], ["O", 0.6814, 0.4705, 0.4128], ["N", 0.1457, 0.3918, 0.6525], ["O", 0.6153, 0.0146, 0.1012], ["O", 0.6591, 0.2406, 0.0525], ["Si", 0.5456, 0.812, 0.7419], ["Hf", 0.4352, 0.6077, 0.8985], ["N", 0.906, 0.2925, 0.3614], ["Si", 0.0033, 0.0042, 0.1398], ["Hf", 0.1712, 0.0702, 0.9404], ["Hf", 0.085, 0.9979, 0.4687], ["N", 0.3222, 0.4682, 0.2453], ["O", 0.0633, 0.7461, 0.3304], ["Hf", 0.2587, 0.8481, 0.74], ["Si", 0.8652, 0.135, 0.6359], ["O", 0.4273, 0.7681, 0.8026], ["Hf", 0.7691, 0.8995, 0.4959], ["O", 0.3189, 0.1193, 0.067], ["O", 0.4191, 0.3233, 0.0534], ["Si", 0.4209, 0.6763, 0.5444], ["Si", 0.7887, 0.5986, 0.1262], ["O", 0.1075, 0.1595, 0.5052], ["N", 0.3106, 0.5311, 0.9973], ["O", 0.3179, 0.9849, 0.8441], ["Si", 0.3854, 0.2037, 0.9789], ["Hf", 0.3132, 0.3094, 0.7112], ["O", 0.384, 0.7534, 0.4296], ["O", 0.674, 0.1341, 0.3265], ["Hf", 0.1979, 0.5596, 0.7009], ["O", 0.9598, 0.8714, 0.1416], ["N", 0.2983, 0.2166, 0.8571], ["O", 0.2241, 0.2492, 0.3124], ["Hf", 0.8562, 0.1255, 0.3228], ["Hf", 0.6094, 0.9605, 0.2601], ["Si", 0.4407, 0.726, 0.1751], ["Hf", 0.8931, 0.7766, 0.2644], ["Hf", 0.0273, 0.3194, 0.5174], ["Hf", 0.8457, 0.4575, 0.3383], ["O", 0.7862, 0.933, 0.3107], ["O", 0.303, 0.7224, 0.2032], ["N", 0.4832, 0.5389, 0.5069], ["O", 0.2966, 0.6814, 0.6178], ["Hf", 0.702, 0.3947, 0.0003], ["O", 0.1475, 0.0326, 0.13], ["N", 0.5916, 0.4973, 0.8922], ["Si", 0.1815, 0.603, 0.9588], ["N", 0.9073, 0.0575, 0.7585], ["N", 0.8838, 0.5302, 0.7567], ["O", 0.5605, 0.9514, 0.7337], ["O", 0.3554, 0.934, 0.6159], ["Hf", 0.885, 0.1363, 0.9248], ["O", 0.7201, 0.1595, 0.6355], ["O", 0.7309, 0.0658, 0.9134], ["O", 0.5217, 0.3137, 0.288], ["O", 0.6457, 0.3868, 0.6298], ["Si", 0.2027, 0.3797, 0.258], ["O", 0.0025, 0.0155, 0.9848], ["O", 0.1093, 0.6455, 0.0742], ["Si", 0.9822, 0.6251, 0.8089], ["O", 0.5021, 0.1266, 0.9311], ["O", 0.1049, 0.8958, 0.6195], ["O", 0.0132, 0.0212, 0.302], ["O", 0.2337, 0.69, 0.8539], ["O", 0.1289, 0.9152, 0.8439], ["N", 0.0925, 0.5273, 0.861]]}, "run_times": ["r²SCAN and HSE06 on the channel's crystal in our DFT code (8 atoms): 322 s on 16 vCPUs (Intel Xeon).", "melt, quench and vibrations of the glass with PET-MAD, 6 runs (107 atoms): 1,753 to 2,466 s each on 4 vCPUs (AMD EPYC).", "r²SCAN relaxation of the glass in our DFT code, 6 runs (107 atoms): 233 to 1,098 s each on 16 vCPUs (Intel Xeon).", "levels of the glass in our DFT code, once with HSE06 and twice with dielectric-dependent PBE0, 6 runs (107 atoms): 593 to 858 s each on 16 vCPUs (Intel Xeon).", "melt and quench of the insulator on the channel with PET-MAD, 10 runs (248 atoms): 673 to 1,299 s each on 16 vCPUs (AMD EPYC, Intel Xeon).", "r²SCAN relaxation of the stack in our DFT code, 10 runs (248 atoms): 356 to 1,072 s each on 16 vCPUs (AMD EPYC, Intel Xeon)."]}